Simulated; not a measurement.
{"material": "amorphous SiO₂/largely crystalline HfO₂ with an oxide layer of 75% Dy and 25% Ti", "family": "dipole layers between amorphous silica and largely crystalline hafnia", "design": {"dopant": "Dy", "codopant": "Ti", "share": 25}, "added_cations_1e14_per_cm2": {"Dy": 5.44, "Ti": 1.81}, "method": "Learned potentials made this structure. NEP89 quenched the two films, and PET-MAD relaxed them, and then, with every mass set to 25 u, melted the middle of the stack at 5000 K, held it at 3200 K for 4.5 ps, cooled it to 1400 K in 9 ps and then to 100 K, and relaxed it. r²SCAN in our DFT code at 500 eV (PAW, Γ point, dipole correction) then relaxed it for up to 12 steps, towards 0.12 eV/Å. Atoms tagged 0 stayed where the potentials put them, and those tagged 2 moved as one body. The undoped stacks' and crystalline oxides' values were calculated beforehand in our DFT code, with the same PAW files. A threshold shift is the vacuum step of a blank, which is the same stack with a layer of HfO₂, less this stack's. The learned potential is poor for open 4f shells, so it melted Y in place of Dy, and only the DFT relaxation tells the two apart. There Dy is trivalent, with its 4f electrons held in the core, so their levels are left out of the gap.", "check_against_measurements": "This method missed its check: for six elements, differences between mean shifts were 0.32 V off, where 0.25 was allowed and predicting no change gives 0.44. That supports a large change's direction, and not its size. The other quantities are unchecked. Measured with Dy alone, in other stacks: about −0.25 V from a 1 nm cap, of which an unknown share reached the interface (Van Elshocht et al., Journal of Vacuum Science and Technology B 27, 209, 2009). Measured with Ti alone, in other stacks: about +0.25 V for 1 nm of its oxide (Maeng et al., Applied Physics Letters 96, 082905, 2010).", "limits": "There is no silicon channel, gate metal or fixed charge, and the layer was put at the interface by hand. The potentials have no explicit long-range electrostatics. PET-MAD's energies favour large dipoles more than r²SCAN's do, so it probably exaggerates differences between layers. The slab's free faces can set its gap. The melt's height is fixed by an assumed volume for each oxide, which the added thickness mostly repeats.", "note": "This is one small glass. Its step scatters from glass to glass by 0.6 to 1.2 V, depending on the layer, so only the mean of many is a prediction. A state's shares are as our DFT code divides it among the atoms, and another division would give other shares.", "caution": "Some of these results are doubtful; see the notes after them.", "zero_of_the_shifts": "The blank only adds HfO₂ to HfO₂, which should shift nothing, yet its vacuum step lies 0.26 ± 0.05 V from that of the stack with no layer, for an unknown cause. So the zero of these shifts is unsure by about that much, and those from the blank were mostly more negative than the measured ones. This layer's mean shift is negative from the blank and positive from the stack with no layer, so the calculation doesn't show which way it moves a threshold.", "threshold_shift_of_all_cells_V": {"mean": -0.188, "standard_error": 0.069, "cells": 127, "mean_from_the_stack_with_no_layer": 0.077}, "r2SCAN": {"vacuum_step_hafnia_less_silica_eV": -1.292, "slab_gap_eV": 3.327, "highest_filled_state_shares": {"O": 0.95, "Si": 0.0, "Hf": 0.03, "Dy": 0.02, "Ti": 0.0}, "lowest_empty_state_shares": {"O": 0.22, "Si": 0.0, "Hf": 0.06, "Dy": 0.01, "Ti": 0.71}, "threshold_shift_V": 0.002, "largest_force_left_eV_per_angstrom": 0.089, "dopants": {"Dy": {"effective_coordination_number": 5.11, "oxygen_bond_angstrom": 2.255, "share_of_its_oxygens_on_Si": 0.43, "share_of_its_oxygens_on_Hf": 0.57}, "Ti": {"effective_coordination_number": 4.72, "oxygen_bond_angstrom": 1.873, "share_of_its_oxygens_on_Si": 0.2, "share_of_its_oxygens_on_Hf": 0.6}}, "Si_O_Si_bridges": 40, "oxygens_on_one_Si": 16, "O_O_bonds": 0}, "structure_from_the_learned_potentials": {"cell_angstrom": [10.5, 10.5, 29.0], "elements": "O Si O Si O O O Si Si Si Si O O O O O O O Si O O O O O O O O Si Si O O O Si Si Si Si O O O O O Si O Si Si O O Si O O O Si Si Si O O Si O O O O O O O O O O Si Si O O Si O O O Hf Hf O O O O Hf Hf O O Hf O O O Hf Hf O Hf O O O O O O Hf Hf Hf O Hf Hf O O O O O O O O O Hf Hf Hf O O O O Hf Hf O O O Hf O O Hf O Hf Hf O Hf O O O O Hf O O O O Dy Dy O O Ti Dy O O O O O Dy O O Dy Ti O O Dy O O", "tags": "000111001000100001110011001000101100001100001110000111111100111110111110122111221122221221111121112222111211111111122221222222111121212122122222111111111111111111111", "positions_angstrom": [[5.39, 8.342, 5.682], [2.246, 3.444, 5.766], [2.34, 6.485, 7.75], [3.558, 8.853, 10.697], [8.817, 4.828, 10.492], [4.71, 6.735, 13.759], [1.194, 2.421, 5.048], [0.856, 8.887, 6.264], [7.344, 4.445, 9.874], [4.861, 2.137, 6.38], [2.404, 6.354, 6.121], [0.125, 1.775, 7.373], [9.799, 9.193, 10.07], [1.341, 10.381, 5.827], [5.27, 7.155, 7.998], [6.27, 3.005, 6.392], [5.158, 4.375, 8.241], [3.952, 2.966, 10.289], [1.917, 0.949, 10.923], [7.606, 3.502, 16.201], [3.773, 2.955, 5.473], [7.704, 4.504, 8.276], [5.387, 0.212, 15.408], [4.25, 4.115, 12.66], [3.962, 6.274, 5.752], [1.108, 8.76, 7.862], [2.459, 7.931, 9.991], [6.443, 4.4, 7.245], [5.823, 9.786, 6.296], [7.312, 9.922, 5.707], [7.768, 0.317, 10.339], [1.628, 7.661, 5.526], [10.102, 6.501, 17.03], [4.008, 2.741, 11.906], [0.986, 2.712, 8.353], [5.941, 8.342, 8.853], [6.418, 5.698, 6.253], [5.719, 9.681, 7.924], [2.478, 2.011, 12.081], [3.17, 10.432, 10.599], [4.353, 1.982, 7.932], [0.433, 1.247, 5.87], [5.031, 0.62, 5.822], [8.786, 10.09, 6.259], [10.239, 9.262, 11.623], [5.039, 8.544, 10.185], [3.491, 8.515, 12.276], [1.553, 7.498, 8.763], [9.752, 8.802, 5.996], [9.444, 0.815, 5.408], [1.853, 4.984, 5.431], [0.66, 6.308, 12.598], [10.347, 5.172, 9.976], [3.301, 7.463, 13.594], [8.989, 9.556, 12.618], [10.27, 3.53, 15.964], [6.941, 10.334, 15.437], [6.3, 5.353, 10.694], [0.121, 3.906, 9.001], [8.699, 10.322, 7.875], [7.504, 8.34, 9.22], [6.526, 2.931, 9.882], [5.093, 1.615, 12.364], [0.244, 6.582, 9.231], [1.456, 1.735, 9.596], [2.088, 3.343, 7.365], [0.748, 5.266, 11.333], [8.418, 9.731, 9.369], [5.006, 2.986, 9.097], [2.98, 8.623, 14.671], [7.789, 0.295, 16.727], [5.295, 6.881, 6.396], [9.376, 2.695, 13.869], [7.773, 0.525, 23.948], [7.444, 9.275, 22.134], [4.942, 5.877, 19.709], [5.852, 5.459, 12.656], [9.21, 6.799, 18.426], [10.213, 0.53, 23.897], [4.916, 9.281, 21.938], [0.646, 5.474, 17.855], [8.822, 4.534, 14.639], [1.082, 4.025, 22.423], [2.522, 4.024, 23.95], [4.963, 7.53, 23.896], [8.918, 5.775, 23.523], [8.821, 6.015, 16.146], [7.772, 4.025, 23.952], [2.195, 2.275, 22.135], [9.978, 2.334, 19.771], [4.828, 9.088, 19.788], [3.331, 2.303, 18.537], [7.299, 3.796, 18.151], [6.123, 0.58, 20.299], [2.523, 0.524, 23.949], [0.896, 2.169, 18.348], [8.503, 9.132, 18.724], [0.9, 0.586, 20.357], [7.445, 2.276, 22.136], [3.667, 5.774, 23.524], [3.668, 9.273, 23.523], [6.332, 4.026, 22.424], [0.197, 0.802, 15.522], [10.239, 5.706, 19.823], [7.483, 0.387, 18.743], [2.195, 9.275, 22.135], [3.823, 7.517, 19.306], [6.188, 7.549, 20.322], [7.251, 8.716, 15.275], [6.335, 5.667, 18.154], [2.642, 3.447, 16.193], [8.919, 0.612, 20.162], [5.997, 2.153, 18.168], [3.451, 4.802, 19.003], [4.828, 2.145, 19.857], [1.081, 0.525, 22.424], [8.918, 2.276, 23.525], [10.213, 4.03, 23.893], [10.167, 2.282, 21.939], [0.547, 7.541, 20.303], [7.773, 7.525, 23.949], [1.082, 7.525, 22.421], [8.918, 9.275, 23.524], [2.522, 7.524, 23.947], [10.166, 9.284, 21.938], [10.166, 5.784, 21.938], [10.178, 9.377, 19.792], [7.128, 4.354, 13.558], [8.823, 4.189, 19.543], [2.004, 3.899, 17.999], [2.195, 5.774, 22.135], [9.024, 1.849, 15.84], [6.332, 7.525, 22.423], [3.593, 0.286, 19.938], [6.332, 0.524, 22.423], [5.935, 3.916, 20.195], [7.445, 5.774, 22.137], [10.214, 7.53, 23.894], [2.99, 0.091, 17.256], [3.668, 2.274, 23.525], [4.917, 2.281, 21.941], [4.962, 4.029, 23.896], [4.963, 0.527, 23.895], [4.916, 5.784, 21.939], [4.17, 10.374, 13.576], [1.236, 2.575, 14.59], [0.354, 7.842, 12.102], [0.875, 9.774, 18.26], [2.134, 0.661, 18.793], [1.441, 9.554, 16.068], [5.985, 9.396, 18.192], [2.907, 1.144, 14.711], [0.362, 7.7, 16.344], [0.804, 0.032, 11.699], [8.664, 2.1, 18.15], [4.109, 1.742, 16.442], [10.118, 5.687, 13.632], [6.245, 9.703, 12.822], [7.311, 1.134, 12.236], [7.536, 8.579, 13.348], [7.746, 0.804, 14.406], [7.313, 6.986, 12.783], [7.31, 7.645, 17.576], [0.865, 4.037, 20.225], [2.126, 6.402, 13.296]]}, "structure_after_r2SCAN": {"cell_angstrom": [10.5, 10.5, 29.0], "elements": "O Si O Si O O O Si Si Si Si O O O O O O O Si O O O O O O O O Si Si O O O Si Si Si Si O O O O O Si O Si Si O O Si O O O Si Si Si O O Si O O O O O O O O O O Si Si O O Si O O O Hf Hf O O O O Hf Hf O O Hf O O O Hf Hf O Hf O O O O O O Hf Hf Hf O Hf Hf O O O O O O O O O Hf Hf Hf O O O O Hf Hf O O O Hf O O Hf O Hf Hf O Hf O O O O Hf O O O O Dy Dy O O Ti Dy O O O O O Dy O O Dy Ti O O Dy O O", "tags": "000111001000100001110011001000101100001100001110000111111100111110111110122111221122221221111121112222111211111111122221222222111121212122122222111111111111111111111", "positions_angstrom": [[5.39, 8.342, 5.682], [2.246, 3.444, 5.766], [2.34, 6.485, 7.75], [3.561, 8.872, 10.695], [8.825, 4.827, 10.488], [4.682, 6.754, 13.774], [1.194, 2.421, 5.048], [0.856, 8.887, 6.264], [7.35, 4.454, 9.875], [4.861, 2.137, 6.38], [2.404, 6.354, 6.121], [0.125, 1.775, 7.373], [9.798, 9.232, 10.047], [1.341, 10.381, 5.827], [5.27, 7.155, 7.998], [6.27, 3.005, 6.392], [5.158, 4.375, 8.241], [3.937, 2.985, 10.263], [1.933, 0.977, 10.918], [7.616, 3.649, 16.176], [3.773, 2.955, 5.473], [7.704, 4.504, 8.276], [5.382, 0.337, 15.336], [4.231, 4.195, 12.596], [3.962, 6.274, 5.752], [1.108, 8.76, 7.862], [2.462, 7.958, 9.98], [6.443, 4.4, 7.245], [5.823, 9.786, 6.296], [7.312, 9.922, 5.707], [7.721, 0.3, 10.316], [1.628, 7.661, 5.526], [10.125, 6.651, 16.969], [3.996, 2.803, 11.88], [0.986, 2.712, 8.353], [5.941, 8.342, 8.853], [6.418, 5.698, 6.253], [5.719, 9.681, 7.924], [2.48, 2.049, 12.072], [3.191, 10.46, 10.615], [4.353, 1.982, 7.932], [0.433, 1.247, 5.87], [5.031, 0.62, 5.822], [8.786, 10.09, 6.259], [10.241, 9.31, 11.594], [5.039, 8.553, 10.181], [3.502, 8.537, 12.271], [1.553, 7.498, 8.763], [9.752, 8.802, 5.996], [9.444, 0.815, 5.408], [1.853, 4.984, 5.431], [0.657, 6.377, 12.57], [10.354, 5.177, 9.977], [3.293, 7.511, 13.603], [8.998, 9.615, 12.59], [10.267, 3.656, 15.921], [6.936, 10.455, 15.377], [6.306, 5.376, 10.671], [0.121, 3.906, 9.001], [8.699, 10.322, 7.875], [7.508, 8.328, 9.204], [6.522, 2.938, 9.891], [5.077, 1.688, 12.358], [0.244, 6.586, 9.224], [1.47, 1.745, 9.588], [2.088, 3.343, 7.365], [0.758, 5.298, 11.332], [8.402, 9.729, 9.357], [5.01, 2.988, 9.092], [2.994, 8.693, 14.658], [7.753, 0.455, 16.668], [5.295, 6.881, 6.396], [9.365, 2.823, 13.846], [7.796, 0.659, 23.881], [7.468, 9.409, 22.068], [4.96, 6.012, 19.636], [5.84, 5.537, 12.636], [9.245, 6.937, 18.374], [10.236, 0.664, 23.83], [4.939, 9.415, 21.871], [0.666, 5.609, 17.777], [8.812, 4.658, 14.62], [1.105, 4.159, 22.356], [2.545, 4.157, 23.883], [4.986, 7.663, 23.83], [8.941, 5.909, 23.456], [8.834, 6.176, 16.091], [7.796, 4.159, 23.885], [2.218, 2.409, 22.069], [9.998, 2.463, 19.705], [4.84, 9.218, 19.727], [3.324, 2.439, 18.495], [7.3, 3.924, 18.124], [6.149, 0.717, 20.239], [2.546, 0.658, 23.882], [0.899, 2.289, 18.274], [8.542, 9.273, 18.642], [0.929, 0.717, 20.296], [7.468, 2.41, 22.069], [3.69, 5.908, 23.458], [3.691, 9.407, 23.456], [6.355, 4.16, 22.358], [0.186, 0.936, 15.509], [10.268, 5.835, 19.757], [7.503, 0.504, 18.693], [2.218, 9.409, 22.068], [3.819, 7.65, 19.3], [6.215, 7.684, 20.244], [7.238, 8.836, 15.245], [6.368, 5.807, 18.112], [2.637, 3.53, 16.119], [8.952, 0.736, 20.101], [5.987, 2.281, 18.097], [3.5, 4.947, 18.856], [4.842, 2.267, 19.793], [1.104, 0.659, 22.357], [8.942, 2.409, 23.458], [10.236, 4.164, 23.827], [10.19, 2.416, 21.872], [0.576, 7.674, 20.243], [7.796, 7.659, 23.882], [1.105, 7.659, 22.354], [8.941, 9.409, 23.457], [2.545, 7.657, 23.881], [10.189, 9.418, 21.871], [10.189, 5.918, 21.871], [10.209, 9.502, 19.723], [7.092, 4.45, 13.557], [8.851, 4.324, 19.494], [2.016, 4.028, 17.919], [2.218, 5.907, 22.068], [9.011, 1.976, 15.793], [6.355, 7.659, 22.357], [3.621, 0.428, 19.894], [6.354, 0.658, 22.356], [5.958, 4.041, 20.123], [7.468, 5.908, 22.07], [10.236, 7.664, 23.827], [3.047, 0.188, 17.243], [3.69, 2.408, 23.458], [4.94, 2.414, 21.874], [4.986, 4.163, 23.829], [4.986, 0.66, 23.829], [4.939, 5.917, 21.873], [4.145, 10.437, 13.551], [1.222, 2.654, 14.558], [0.385, 7.902, 12.044], [0.897, 9.92, 18.199], [2.152, 0.802, 18.752], [1.482, 9.713, 16.027], [6.007, 9.52, 18.141], [2.848, 1.156, 14.718], [0.382, 7.854, 16.288], [0.81, 0.072, 11.678], [8.658, 2.234, 18.117], [4.11, 1.847, 16.405], [10.062, 5.822, 13.576], [6.237, 9.794, 12.8], [7.272, 1.211, 12.172], [7.527, 8.668, 13.319], [7.755, 0.894, 14.333], [7.252, 7.095, 12.715], [7.332, 7.769, 17.542], [0.908, 4.173, 20.146], [2.105, 6.463, 13.299]]}, "notes_on_the_results": {"known_limit": "Where our DFT code holds a lanthanide's 4f shell in the core, it uses pslibrary's PAW files with an added f projector. That projector was set by agreement with VASP, so a repeat in VASP isn't wholly independent. "}, "run_times": ["melt and quench of 2 cells with the learned potential PET-MAD, 64 runs (165 atoms): 1,990 to 5,839 s each on 4 vCPUs (AMD EPYC, Intel Xeon).", "r²SCAN relaxation in our DFT code, 128 runs (165 atoms): 114 to 1,464 s each on 16 vCPUs (AMD EPYC, Intel Xeon).", "HSE06 single point in our DFT code, 4 runs (165 atoms): 517 to 882 s each on 16 vCPUs (AMD EPYC)."]}